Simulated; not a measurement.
{"formula": "Sn2P2Se6", "space_group": "P2_1/c", "property": "band gap", "method": {"name": "HSE06, without phonons or spin–orbit coupling, but for the values that name the coupling", "program": "dft", "known_error": "In our tests on 150 semiconductors to which it gave 1 to 4 eV, HSE06 missed the measured gap by 0.3 eV on average, and was up to about 1 eV too narrow in ionic ones."}, "notes": ["HSE06's band edges were sought on its k-mesh, at points where the ground state's bands lie at or near their edges, and where its own levels pointed to a narrower gap. So a place that symmetry doesn't fix is usually taken from those bands, and is only rough.", "The change that spin–orbit coupling makes to the gap is from HSE06 made self-consistent with it.", "Coordinates of k are in the reciprocal axes of the conventional cell."], "values": {"band_gap_eV": 1.71, "gap_type": "indirect", "valence_top_at": "near k = (0, 0.3, 0)", "conduction_bottom_at": "near k = (0.42, 0.03, −0.76)", "least_direct_gap_eV": 1.88, "least_direct_gap_at": "near k = (0.43, 0.02, −0.7)", "band_gap_with_spin_orbit_eV": 1.68, "least_direct_gap_with_spin_orbit_eV": 1.85}, "measured": ["Measured: band gap 1.73 eV (single crystal)."], "structure": {"cell": {"a": 6.852, "b": 7.673, "c": 11.909, "beta": 124.36}, "sites": [["Sn", "4e", 0.2482, 0.128, 0.2891], ["P", "4e", 0.1224, 0.6062, 0.0673], ["Se", "4e", 0.1048, 0.1881, 0.9412], ["Se", "4e", 0.2912, 0.6985, 0.9646], ["Se", "4e", 0.3783, 0.0065, 0.7669]], "relaxed_in": "r²SCAN+rVV10", "starting_structure": "a measured one from the Crystallography Open Database"}, "ground_state": {"method": "r²SCAN+rVV10", "program": "dft", "energy_above_hull_meV_per_atom": 12, "band_gap_eV": 1.36, "band_gap_with_spin_orbit_eV": 1.33, "magnetic_order": "none"}, "run_times": {"this_property": ["HSE06 single point with band energies (20 atoms, 36 k-points, bands at 6 k-points): 43 s on 32 vCPUs (AMD EPYC).", "HSE06 single point with band energies (20 atoms, 8 k-points, bands at 3 k-points): 28 s on 16 vCPUs (AMD EPYC).", "HSE06+SOC single point with band energies (20 atoms, 8 k-points, bands at 3 k-points): 2.3 min on 32 vCPUs (AMD EPYC).", "Together these used 1.7 vCPU-hours."]}}